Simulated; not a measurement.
{"formula": "TiNbZnSn", "space_group": "Pmmm", "property": "orbital make-up of the electronic states", "method": {"name": "r²SCAN, with Löwdin's projections of the states", "program": "our DFT code", "known_error": "In our tests on 61 crystals, our DFT code and VASP agreed within 0.05 eV on a centre and 1 point on a share nine times in ten, but another choice of orbitals often changes a share by 10 to 60% of itself, and typically moves a centre by 0.1 eV, or by 0.3 for an early metal's d and 0.7 for a metal's p."}, "notes": ["Our DFT code projects the states on free atoms' orbitals, made orthogonal by Löwdin's method, and our own script averages over energy, so counts and shares are approximate.", "A shell's centre is the mean energy of the middle 80% of its filled states, over all its element's atoms, and its marks are the means around their 10% and 90% points. Its count includes its share of the bonds, so a formally empty shell has one too.", "In our tests against measurement (in arXiv:1505.05245 and arXiv:2007.11150), r²SCAN put the d states of Zn and Cd 1.6 to 3.2 eV too high.", "Energies are from the Fermi level, and states are counted down to −17 eV. A shell may have gaps between its marks, so its centre is a mean and needn't be a level. Weight in a distant band can pull a mark far out, and the centre too.", "Densities of states are of both spins, and are converged to about 5%, except beside narrow peaks and in dips. Those at the Fermi level are averaged over about 0.1 eV, so beside a steep edge they take in its tail.", "The rest of the states lies in shells that aren't named, such as most elements' outer s, or in no orbital, as between the atoms. Most metals' empty p shells aren't projected on, so their neighbours' counts and shares take in part of that weight.", "These states are calculated without spin–orbit coupling, which would split Sn 5p."], "structure": {"cell": {"a": 3.96, "b": 4.058, "c": 4.308}, "sites": [["Ti", "1a", 0, 0, 0], ["Nb", "1f", 0.5, 0.5, 0], ["Zn", "1g", 0, 0.5, 0.5], ["Sn", "1d", 0.5, 0, 0.5]], "relaxed_in": "r²SCAN", "starting_structure": "a calculated one from the Alexandria database"}, "values": {"filled_shells": {"Ti 3d": {"electrons_per_atom": 3.0, "centre_eV": -1.6, "lower_mark_eV": -4.4, "upper_mark_eV": -0.3}, "Nb 4d": {"electrons_per_atom": 4.7, "centre_eV": -2.02, "lower_mark_eV": -5.1, "upper_mark_eV": -0.5}, "Zn 3d": {"electrons_per_atom": 9.9, "centre_eV": -7.61, "lower_mark_eV": -7.8, "upper_mark_eV": -7.4}, "Sn 5s": {"electrons_per_atom": 1.4, "centre_eV": -8.58, "lower_mark_eV": -10.1, "upper_mark_eV": -4.6}, "Sn 5p": {"electrons_per_atom": 3.3, "centre_eV": -3.64, "lower_mark_eV": -6.7, "upper_mark_eV": -1.3}}, "states_at_the_fermi_level_per_eV_per_atom": 0.48, "mean_states_per_eV_per_atom_in_ranges_from_the_fermi_level": {"−1.5 to 0 eV": 0.73, "−0.3 to 0 eV": 0.52, "0 to 0.3 eV": 0.41, "0 to 1.5 eV": 0.71}, "shares_at_the_fermi_level_percent": {"Ti 3d": 48, "Nb 4d": 35, "Sn 5p": 7, "Zn 3d": 1, "Sn 5s": 1, "the rest": 9}, "states_at_the_fermi_level_per_eV_per_atom_of_its_element": {"Ti 3d": 0.92, "Nb 4d": 0.67, "Zn 3d": 0.016, "Sn 5s": 0.015, "Sn 5p": 0.13}}, "ground_state": {"method": "r²SCAN", "program": "our DFT code", "energy_above_hull_meV_per_atom": 77, "magnetic_order": "none"}, "notes_on_the_results": {"notes": ["Within 1.5 eV of the Fermi level the density of states, per eV and atom and averaged over about 0.1 eV, is highest (1.15) at +1.25 eV. Within 1.5 eV of the Fermi level it is lowest (0.37) at +0.25 eV."]}, "run_times": {"this_property": ["Our DFT code, r²SCAN single point with density of states (4 atoms, 648 k-points, 4,080-point k-mesh for the density of states): 28 s on 4 vCPUs (AMD EPYC)."]}}